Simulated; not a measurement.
{"formula": "K2Pd3S4", "space_group": "Fddd", "property": "Raman spectrum", "method": {"name": "harmonic modes at Γ, from force constants, Born charges and Raman tensors by perturbation theory in r²SCAN, with Placzek's formula for a powder's areas at 532 nm and 300 K, off resonance", "program": "The DFT code, with our own scripts for the modes, their symmetries and their areas", "known_error": "In our tests on 40 insulators, half of 110 measured Raman lines were met within 1.4%, and nine in ten within 7%; the line of largest area was the one that is measured strongest in 8 of 10 crystals (whose spectra we took from memory), and no efficiency was set against a measured one."}, "notes": ["Strongest means of largest area. Widths aren't calculated, and a narrow line may stand taller.", "Only a few kinds of bond are examined in naming a mode's motion, so it may also stretch others.", "The remaining notes are on the crystal's structure and ground state.", "The gap in r²SCAN is typically 20 to 30% too narrow, by our tests."], "caution": "Some of these results are doubtful; see the notes after them.", "structure": {"origin_choice": 2, "cell": {"a": 6.12, "b": 10.704, "c": 25.839}, "sites": [["K", "16g", 0.125, 0.125, 0.5467], ["Pd", "8a", 0.125, 0.125, 0.125], ["Pd", "16g", 0.125, 0.125, 0.3742], ["S", "32h", 0.1192, 0.2912, 0.0651]], "relaxed_in": "r²SCAN", "starting_structure": "a calculated one from the Materials Project"}, "values": {"lines_allowed_by_symmetry": 27, "strongest_line_cm-1": 359, "strongest_line_percent_of_area": 48, "strongest_line_efficiency_1e-9_per_cm_per_sr": 2400, "total_efficiency_1e-9_per_cm_per_sr": 4900, "lines": [{"frequency_cm-1": 26, "symmetry": "B2g", "area_percent_of_strongest": null, "kinetic_energy_and_motion": "Pd 69%, S 27%"}, {"frequency_cm-1": 27, "symmetry": "B3g", "area_percent_of_strongest": null, "kinetic_energy_and_motion": "Pd 65%, S 24%"}, {"frequency_cm-1": 45, "symmetry": "B1g", "area_percent_of_strongest": null, "kinetic_energy_and_motion": "Pd 74%, S 25%"}, {"frequency_cm-1": 63, "symmetry": "B2g", "area_percent_of_strongest": "<1", "kinetic_energy_and_motion": "K 97%"}, {"frequency_cm-1": 65, "symmetry": "B3g", "area_percent_of_strongest": "<1", "kinetic_energy_and_motion": "K 90%"}, {"frequency_cm-1": 85, "symmetry": "B3g", "area_percent_of_strongest": "<1", "kinetic_energy_and_motion": "Pd 99%"}, {"frequency_cm-1": 95, "symmetry": "B3g", "area_percent_of_strongest": "<1", "kinetic_energy_and_motion": "K 98%"}, {"frequency_cm-1": 95, "symmetry": "B2g", "area_percent_of_strongest": "<1", "kinetic_energy_and_motion": "K 97%"}, {"frequency_cm-1": 96, "symmetry": "B1g", "area_percent_of_strongest": "<1", "kinetic_energy_and_motion": "K 99%"}, {"frequency_cm-1": 112, "symmetry": "Ag", "area_percent_of_strongest": 3, "kinetic_energy_and_motion": "K 96%"}, {"frequency_cm-1": 127, "symmetry": "B1g", "area_percent_of_strongest": "<1", "kinetic_energy_and_motion": "Pd 69%, S 31%"}, {"frequency_cm-1": 129, "symmetry": "Ag", "area_percent_of_strongest": "<1", "kinetic_energy_and_motion": "Pd 67%, S 29%"}, {"frequency_cm-1": 147, "symmetry": "B3g", "area_percent_of_strongest": "<1", "kinetic_energy_and_motion": "Pd 85%"}, {"frequency_cm-1": 148, "symmetry": "B2g", "area_percent_of_strongest": "<1", "kinetic_energy_and_motion": "Pd 85%"}, {"frequency_cm-1": 196, "symmetry": "B2g", "area_percent_of_strongest": 1, "kinetic_energy_and_motion": "Pd 62%, S 38%"}, {"frequency_cm-1": 236, "symmetry": "B3g", "area_percent_of_strongest": 24, "kinetic_energy_and_motion": "S 100%; stretches Pd–S"}, {"frequency_cm-1": 238, "symmetry": "B2g", "area_percent_of_strongest": 26, "kinetic_energy_and_motion": "S 99%; stretches Pd–S"}, {"frequency_cm-1": 249, "symmetry": "B1g", "area_percent_of_strongest": "<1", "kinetic_energy_and_motion": "S 70%, Pd 30%; stretches Pd–S"}, {"frequency_cm-1": 254, "symmetry": "Ag", "area_percent_of_strongest": 1, "kinetic_energy_and_motion": "S 72%, Pd 28%; stretches Pd–S"}, {"frequency_cm-1": 276, "symmetry": "Ag", "area_percent_of_strongest": 22, "kinetic_energy_and_motion": "S 98%; stretches Pd–S"}, {"frequency_cm-1": 279, "symmetry": "B1g", "area_percent_of_strongest": 19, "kinetic_energy_and_motion": "S 99%; stretches Pd–S"}, {"frequency_cm-1": 285, "symmetry": "B3g", "area_percent_of_strongest": 1, "kinetic_energy_and_motion": "S 93%; stretches Pd–S"}, {"frequency_cm-1": 295, "symmetry": "B2g", "area_percent_of_strongest": "<1", "kinetic_energy_and_motion": "S 57%, Pd 43%; stretches Pd–S"}, {"frequency_cm-1": 299, "symmetry": "B3g", "area_percent_of_strongest": "<1", "kinetic_energy_and_motion": "S 64%, Pd 36%; stretches Pd–S"}, {"frequency_cm-1": 303, "symmetry": "B1g", "area_percent_of_strongest": "<1", "kinetic_energy_and_motion": "S 75%, Pd 25%; stretches Pd–S"}, {"frequency_cm-1": 320, "symmetry": "B2g", "area_percent_of_strongest": 7, "kinetic_energy_and_motion": "S 63%, Pd 37%; stretches Pd–S"}, {"frequency_cm-1": 359, "symmetry": "Ag", "area_percent_of_strongest": 100, "kinetic_energy_and_motion": "S 100%; stretches Pd–S"}], "optical_modes_by_where_symmetry_allows_them": {"Raman": "5Ag + 6B1g + 8B2g + 8B3g", "infrared": "5B1u + 7B2u + 7B3u", "neither Raman nor infrared": "5Au"}, "mean_electronic_permittivity": 6.28}, "ground_state": {"method": "r²SCAN", "program": "dft", "energy_above_hull_meV_per_atom": 0, "magnetic_order": "none"}, "notes_on_the_results": {"notes": ["Its lines under 50 cm⁻¹ aren't counted among the strongest, in the shares or in the efficiencies. They lie close to the laser's own line, and their areas go nearly as the inverse square of an unsure frequency. As calculated, and in percent of the strongest line above 50 cm⁻¹, those areas are under 1 at 26, under 1 at 27 and 3 at 45 cm⁻¹.", "In the vibration at 359 cm⁻¹, with the largest move of an atom taken as 0.1 Å, the first-order changes of length include +0.06 to +0.07 Å for Pd–S (2.35 to 2.36 Å long) and −0.09 to −0.01 Å for K–S (3.37 to 3.60 Å long, and changing most at 3.37).", "With a least direct gap of only 1.47 eV in r²SCAN, the Raman strengths are rough, and in our test a gap of 1.2 eV gave ZnO the wrong strongest line. They grow fast as a gap narrows, so any error in the gap shows in them, and a laser of 2.33 eV that is near the real gap, or above it, gives other strengths, by resonance.", "A separate calculation of its harmonic spectrum, by frozen waves, found no imaginary mode at its own wavevectors."]}, "run_times": {"this_property": ["r²SCAN DFPT Γ-point phonons, permittivity and Born charges with their ground state (18 atoms, 75 k-points, further k-points of its own for the field's response): 74 s on 16 vCPUs (AMD EPYC).", "r²SCAN DFPT Raman tensors and χ⁽²⁾ with their ground state (18 atoms, 4×4×4 k-mesh, further k-points of its own for the field's response): 3.0 min on 16 vCPUs (Intel Xeon).", "Together these used 68 vCPU-minutes."]}}